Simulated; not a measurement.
{"formula": "Sr2MnNi3Ge4", "space_group": "P-4m2", "property": "magnetic ground state among collinear orders", "method": {"name": "r²SCAN", "program": "dft", "known_error": "On metals of V to Ni other than oxides and halides in our tests, it told rightly whether a magnet has a net moment or is an antiferromagnet in 82 of 96, made strong magnets' net moments 14% too large on average, and gave moments to 13 of 22 that have no magnetic order. Its competing phases and elements may have used any of our builds. Put on one zero, their energies agreed within 0.13 meV per atom in nine of ten, but about one magnetic run in fifty ended in another state."}, "notes": ["The moments are spins alone, and a site's is that within a sphere whose radius is about 0.4 of its atom's shortest bond.", "A label such as Ni1 counts that element's sites, in the structure's order.", "The polarisation is averaged over about 0.1 eV.", "Moments that are too large can reverse the polarisation's sign, as they do in iron.", "In our tests r²SCAN made most magnetic metals' net moments too large, a few by over half. A weak moment can be several times too large, and even a large one may not be real."], "caution": "Some of these results are doubtful; see the notes after them.", "structure": {"cell": {"a": 4.207, "c": 10.112}, "sites": [["Sr", "2g", 0, 0.5, 0.2549], ["Mn", "1a", 0, 0, 0], ["Ni", "1b", 0.5, 0.5, 0], ["Ni", "2g", 0, 0.5, 0.617], ["Ge", "1c", 0.5, 0.5, 0.5], ["Ge", "1d", 0, 0, 0.5], ["Ge", "2g", 0, 0.5, 0.8671]], "relaxed_in": "r²SCAN", "starting_structure": "a calculated one from the Alexandria database"}, "values": {"magnetic_order": "ferromagnetic", "kind_of_order_is_decided_in_this_method": true, "net_moment_μB_per_formula_unit": 3.38, "magnetisation_T": 0.22, "site_moments_μB": {"Mn": 3.62, "Ni1": -0.11, "Ge3": -0.11}, "spin_polarisation_at_fermi_level_percent": 7, "list_of_orders": [{"order": "parallel spins", "energy_meV_per_magnetic_atom": 0}, {"order": "spins opposed in none of the Mn–Mn pairs at 4.21 Å and all at 10.11 Å", "energy_meV_per_magnetic_atom": 2.0}, {"order": "spins opposed in 1/4 of the Mn–Mn pairs at 4.21 Å and none at 10.11 Å", "energy_meV_per_magnetic_atom": 29}, {"order": "spins opposed in half of the Mn–Mn pairs at 4.21 Å and all at 10.11 Å", "energy_meV_per_magnetic_atom": 37}, {"order": "spins opposed in all of the Mn–Mn pairs at 4.21 Å and all at 10.11 Å", "energy_meV_per_magnetic_atom": 142}]}, "ground_state": {"method": "r²SCAN", "program": "dft", "energy_above_hull_meV_per_atom": 59}, "notes_on_the_results": {"notes": ["By their coarse meshes of k-points, the list's energies can be several meV off.", "This is the lowest state found from seven collinear starts. The list's distances and energies, per Mn, are from rougher runs with fewer k-points, on the structure relaxed from parallel spins. With the full k-points, and relaxed only where that promised a gain, the best other state lies 4.6 meV per Mn higher. The list leaves out further states, from +46 up."]}}